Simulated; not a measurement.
{"formula": "LiPdPb", "space_group": "P6_3/mmc", "property": "optical response and colour of a metal", "method": {"name": "r²SCAN", "program": "dft", "known_error": "In our tests on 21 metals, its reflectance near 633 nm missed the measured one by 4 percentage points in the median, but by 19 to 28 in copper, TiN and AuAl₂, and in an earlier test by 38 in VN."}, "notes": ["The spectrum is that of independent particles, without local fields or spin–orbit coupling. The free electrons' damping isn't calculated, but taken as 0.1 eV. The transitions between bands are smeared by 0.1 eV, and their lifetimes, which would smooth peaks and dips, are left out.", "A reflectance is a flat surface's at normal incidence, and the colour is that of its mirror reflection in daylight. They and ε are means over polarisations. The film is free-standing and has that mean ε, and the sunlight is AM1.5G. The sphere is far smaller than the wavelength, and a value for a range is a mean over photon energy.", "The lowest plasmon is taken as the first energy at which ε₁ rises through zero with an ε₂ under 2, or under 5 if that zero is sharp. The strongest peak of energy loss can lie far higher. Over 8 eV ε₁ often grazes zero, so the plasmon can be many eV wide, and another zero could have counted. Its energy hasn't been tested against measurement."], "structure": {"cell": {"a": 4.738, "c": 5.793}, "sites": [["Li", "2a", 0, 0, 0], ["Pd", "2c", "1/3", "2/3", 0.25], ["Pb", "2d", "1/3", "2/3", 0.75]], "relaxed_in": "r²SCAN", "starting_structure": "a calculated one from the Alexandria database"}, "values": {"unscreened_plasma_energy_of_free_electrons_eV": 6.55, "least_unscreened_plasma_energy_over_polarisations_eV": 6.38, "polarisation_of_plasmon_and_onset": "none, as they are those of the mean ε", "lowest_plasmon_eV": 8.78, "interband_onset_eV": null, "reflectance_percent": {"450 nm": 55, "550 nm": 58, "633 nm": 75, "650 nm": 77}, "permittivity_at_633_nm": {"ε1": -13, "ε2": 8.5}, "interband_ε2": {"0.5 eV": 59, "0.75 eV": 39, "1 eV": 24, "1.25 eV": 25, "1.5 eV": 20, "2 eV": 7.6, "3 eV": 6.8, "5 eV": 5.6}, "plasmonic_quality_−ε1/ε2_at_633_nm": 1.5, "colour_CIELAB": {"L*": 83, "a*": 8, "b*": 7, "C*": 10}, "sunlight_absorbed_by_an_opaque_piece_percent": 29, "daylight_through_a_10_nm_film_percent": 40, "width_of_hyperbolic_range_eV": 0.0, "absorption_of_a_small_sphere_in_water_um2_per_um3": {"400 to 700 nm": 27, "700 to 1350 nm": 3.5}, "mean_interband_ε2_from_800_to_2500_nm": 32}, "ground_state": {"method": "r²SCAN", "program": "dft", "energy_above_hull_meV_per_atom": 20, "magnetic_order": "none"}, "notes_on_the_results": {"notes": ["The free electrons' plasma energy is 6.55 eV (6.4 across c and 6.9 along c). With the transitions between bands, the lowest plasmon lies at 8.78 eV, where the mean ε₁ rises through zero and ε₂, with the free electrons' part, is 1.8.", "Up to 8 eV, the mean ε₂ of the transitions between bands has local peaks of 59 at 0.5 eV and 8.6 at 4.4 eV. It is already over 1 at 0.3 eV, the lowest energy that is looked at, so no onset is given. A clear window, in which it stays under 1 just above the plasmon, is looked for only where the plasmon lies under 5 eV.", "At 633 nm, depending on the polarisation, it reflects 73% across c and 81% along c, a contrast of 8 points.", "The absorption of a small sphere of it in water has no strong, clear peak between 0.5 and 5 eV, but rises to 98 μm² per μm³ by 5 eV. The sphere's plasmon needs ε₁ near −3.5 and a small ε₂.", "From 3.49 eV to 4.31 eV, ε₁ is negative for one polarisation and positive for another. But to count as hyperbolic it has to be larger in size than ε₂ in both, and no such range is 0.05 eV wide. Within that stretch it comes nearest at 4.04 eV, where ε is 0.99 + 8.1i across c and −3.9 + 6.3i along c.", "The remaining notes are on the crystal's structure and ground state.", "The crystal lies 20 meV per atom above another structure of this formula, one from our own calculations in space group Cmcm."]}, "run_times": {"this_property": ["r²SCAN single point with independent-particle optics (6 atoms, 648 k-points, 80 bands, k·p interpolation between the k-points): 80 s on 4 vCPUs (Intel Xeon)."]}}